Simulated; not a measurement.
{"formula": "TiVGa2", "space_group": "P4/mmm", "property": "plasma frequency and Fermi velocity", "method": {"name": "r²SCAN", "program": "The DFT code and BoltzTraP2 26.3.1", "known_error": "In our tests on 28 metals, its plasma frequencies missed the measured ones by 13% in the median and were mostly too high, most of all in the magnets Fe and FeSn, at 1.7 and 2.6 times the measured."}, "notes": ["BoltzTraP2 interpolated the bands from 405 irreducible k-points. The sums over the Fermi surface are at 300 K, without spin–orbit coupling. The plasma frequency is Drude's, unscreened. All electrons are taken to have one mean free path λ, which isn't calculated. Correlations that make electrons heavier are left out.", "These are the figures of the magnetic order that is given, and can change much with that order.", "The remaining notes are on the crystal's structure and ground state.", "r²SCAN can give a metal moments that are too large, or that the real one lacks, and can choose the wrong order."], "values": {"plasma_frequency_eV": 3.92, "rms_fermi_velocity_1e5_m_per_s": 4.83, "resistivity_times_mean_free_path_1e-16_ohm_m2": 16.1, "lowest_plasma_frequency_eV": 3.8, "highest_plasma_frequency_eV": 4.16, "resistivity_times_mean_free_path_along_best_axis_1e-16_ohm_m2": 15.1, "resistivity_times_mean_free_path_along_worst_axis_1e-16_ohm_m2": 16.6}, "structure": {"cell": {"a": 3.877, "c": 3.944}, "sites": [["Ti", "1a", 0, 0, 0], ["V", "1c", 0.5, 0.5, 0], ["Ga", "2e", 0, 0.5, 0.5]], "relaxed_in": "r²SCAN", "starting_structure": "a calculated one from the Alexandria database"}, "ground_state": {"method": "r²SCAN", "program": "dft", "energy_above_hull_meV_per_atom": 3, "magnetic_order": "antiferromagnetic"}, "notes_on_the_results": {"notes": ["The plasma frequency is 3.80 eV in the ab plane and 4.16 along c, with a root mean square of 3.92. On their own k-mesh, these sums have 0.37 states per eV and atom at the Fermi level.", "The resistivity times λ is 16.6 × 10⁻¹⁶ Ω m² in the ab plane and 15.1 along c, with a harmonic mean of 16.1."]}, "run_times": {"this_property": ["r²SCAN single point with band energies, 5 runs (8 atoms, 810 k-points, spin-polarised): from 10 s (bands at 72 k-points) to 19 s (bands at 320 k-points) on 16 vCPUs (AMD EPYC), summing to 73 s.", "BoltzTraP2, band interpolation and Boltzmann transport, 3 runs (8 atoms): from 7 s (14 bands, 72 irreducible k-points) to 10 s (12 bands, 405 irreducible k-points) on 4 vCPUs (AMD EPYC), summing to 26 s.", "Together these used 21 vCPU-minutes."]}}